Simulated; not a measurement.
{"formula": "ZrCoAs2", "space_group": "P4/nmm", "property": "Bader charges", "method": {"name": "r²SCAN, with Bader's analysis of the density", "program": "our DFT code", "known_error": "In our tests on over 100 crystals, our DFT code's and VASP's mean charges of an element differed by 0.01 e in the median, and by about 0.3 e at most, in perchlorates, where our DFT code's match a calculation with all the electrons."}, "notes": ["Sites are numbered by element in the order of the structure's list, and are given only where an element's atoms differ by 0.05 e or more.", "A Bader charge is not an oxidation state: in a salt it's usually smaller, and in an alloy it also counts how the atoms share the space.", "Our own script averages the atoms' charges, and gives any maximum of the density on a bond between two like atoms of a non-metal or metalloid to those atoms.", "Electrons between the atoms, as in an electride, count as an atom's unless the density has a maximum there.", "The remaining notes are on the crystal's structure and ground state.", "r²SCAN puts the magnetic metals Cr, Fe and Co too low in energy beside many of their compounds, so one that has been made can seem unstable, most of all where that element is among its competing phases.", "r²SCAN can give a metal moments that are too large, or that the real one lacks, and can choose the wrong order."], "caution": "The crystal's structure or ground state is in some doubt; see the notes after the results.", "values": {"mean_charges_e": {"Zr": 1.68, "Co": -0.09, "As": -0.79}, "charges_of_unlike_sites_e": {"As1": -0.65, "As2": -0.94}, "mean_basin_volumes_Å3": {"Zr": 13.8, "Co": 11.6, "As": 19.9}}, "structure": {"origin_choice": 2, "cell": {"a": 3.837, "c": 8.839}, "sites": [["Zr", "2c", 0.25, 0.25, 0.2572], ["Co", "2a", 0.75, 0.25, 0], ["As", "2b", 0.75, 0.25, 0.5], ["As", "2c", 0.25, 0.25, 0.8493]], "relaxed_in": "r²SCAN", "starting_structure": "a calculated one from the Alexandria database"}, "ground_state": {"method": "r²SCAN", "program": "our DFT code", "energy_above_hull_meV_per_atom": 53, "magnetic_order": "antiferromagnetic", "kind_of_order_is_decided_in_this_method": false}, "notes_on_the_results": {"notes": ["The remaining notes are on the crystal's structure and ground state.", "The magnetic order is undecided, since the lowest states are too close to rank with confidence."]}, "run_times": {"this_property": ["Our DFT code, r²SCAN single point with Bader charges (16 atoms, 324 k-points, spin-polarised): 40 s on 16 vCPUs (AMD EPYC)."]}}